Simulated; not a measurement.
{"formula": "CaInVF6", "space_group": "P312", "property": "electronic permittivity and Born charges", "method": {"name": "HSE06 perturbation theory, with the ions held, on the structure from r²SCAN+U (U = 1 eV on V), in its magnetic order", "program": "dft", "known_error": "In our tests of HSE06 on 15 magnetic insulators, beside four in which it gave no value or didn't finish, the electronic permittivity was typically 6% from the measured one, and no crystal's mean error was much over 10%, except in two compounds of Eu, whose values were 20 and 51% too high."}, "notes": ["The indices and the reflectance, at normal incidence, hold well below the gap and above the vibrations, and the polarisability is by Clausius and Mossotti's relation. A single permittivity is a mean over directions, and the single index and the reflectance follow from the mean electronic permittivity. The principal indices are listed lowest first, and the birefringence is their spread.", "Tensors have x along a and y in the plane of a and b, and a Born tensor is that of the atom at its site's listed position, with a row for each direction of the field.", "The structure's stability wasn't tested in HSE06.", "The remaining notes are on the crystal's structure and ground state.", "In our tests on five chlorides and bromides, the gap in r²SCAN with a U was up to 1.5 eV too narrow. We have tested no fluoride, whose gap may be several eV too narrow.", "r²SCAN+U can choose the wrong magnetic order, or give one to a crystal that really has none."], "caution": "The crystal's structure or ground state is in some doubt; see the notes after the results.", "structure": {"cell": {"a": 5.712, "c": 5.647}, "sites": [["Ca", "1a", 0, 0, 0], ["In", "1d", "1/3", "2/3", 0.5], ["V", "1e", "2/3", "1/3", 0], ["F", "6l", 0.3732, 0.0576, 0.8089]], "relaxed_in": "r²SCAN+U (U = 1 eV on V)", "starting_structure": "a calculated one from the Alexandria database"}, "values": {"electronic_permittivity": 2.41, "refractive_index": 1.55, "principal_refractive_indices": [1.541, 1.556, 1.556], "birefringence": 0.015, "reflectance_below_the_gap": 0.047, "electronic_polarisability_Å3_per_formula_unit": 12.2, "electronic_permittivity_tensor": [[2.42, 0, 0], [0, 2.42, 0], [0, 0, 2.38]], "born_charges_e": [{"site": "Ca", "mean": 2.38, "tensor": [[2.63, 0, 0], [0, 2.63, 0], [0, 0, 1.9]]}, {"site": "In", "mean": 1.71, "tensor": [[1.54, 0, 0], [0, 1.54, 0], [0, 0, 2.05]]}, {"site": "V", "mean": 3.31, "tensor": [[3.38, 0, 0], [0, 3.38, 0], [0, 0, 3.18]]}, {"site": "F", "mean": -1.23, "tensor": [[-1.11, -0.19, 0.06], [-0.23, -1.4, -0.6], [0.01, -0.61, -1.19]]}]}, "ground_state": {"method": "r²SCAN+U", "program": "dft", "energy_above_hull_meV_per_atom": 83, "magnetic_order": "ferromagnetic", "kind_of_order_is_decided_in_this_method": false}, "notes_on_the_results": {"notes": ["The remaining notes are on the crystal's structure and ground state.", "The magnetic order is undecided, since the lowest states are too close to rank with confidence.", "The gap depends on the order: in r²SCAN+U and on the same k-points, another state, with opposed spins and no net moment, has a gap that is 0.13 eV wider."]}, "run_times": {"this_property": ["HSE06 single point (9 atoms, 36 k-points, spin-polarised): 31 s on 16 vCPUs (AMD EPYC).", "HSE06 DFPT permittivity and Born charges with their ground state (9 atoms, 36 k-points, further k-points of its own for the field's response, spin-polarised): 3.2 min on 16 vCPUs (Intel Xeon).", "Together these used 60 vCPU-minutes."]}}